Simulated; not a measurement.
{"formula": "Re6Se7I4", "space_group": "R3c", "property": "point defect", "of": {"defect": "Br on I's site", "site": ["I", "6a", 0, 0, 0.1397]}, "method": {"name": "HSE06 supercell at one k-point, with the atoms held where r²SCAN+rVV10 left them after a search in PBEsol, and corrected for its size", "program": "VASP 6.6.1, with our DFT code for the band gap and the permittivities, and pydefect 0.10.1 for the correction"}, "notes": ["Charges from +2 to −2 were calculated, in a supercell of 68 atoms whose images lie 10.3 Å apart. There, at one mean-value k-point, away from Γ, VASP relaxed 16 defect structures with PBEsol, and then, with r²SCAN+rVV10, the best at each charge that the defect held. A relaxation stops, often at its first step in the second functional, once it is predicted to gain under 4 meV more in the first or 8 meV in the second, and that gain is counted. One that runs out of steps may have up to 50 meV left. The size correction (after Kumagai and Oba) uses a static permittivity of 6.3 to 7.3 by axis. Of two sites it is on the one that is lowest at a charge of 0, by 0.07 eV in PBEsol. Its other charges were started only there, and on another site its levels may differ.", "An electron that might trap itself beside it wasn't sought. Only the nearest neighbours are listed, so longer bonds may be left out.", "The remaining notes are on the crystal's structure and ground state.", "The gap in r²SCAN+rVV10 is typically 20 to 30% too narrow, by our tests.", "With spin–orbit coupling a gap in r²SCAN+rVV10 is usually too narrow, so it needn't be nearer the real one than the gap without."], "caution": "Some of these results are doubtful; see the notes after them.", "structure": {"cell": {"a": 10.274, "c": 31.978}, "sites": [["Re", "18b", 0.0175, 0.1544, 0], ["Re", "18b", 0.1561, 0.018, 0.5668], ["Se", "6a", 0, 0, 0.4367], ["Se", "18b", 0.0352, 0.3001, 0.0648], ["Se", "18b", 0.0686, 0.3686, 0.169], ["I", "6a", 0, 0, 0.1397], ["I", "18b", 0.0684, 0.3992, 0.9493]], "relaxed_in": "r²SCAN+rVV10", "starting_structure": "a guess, made by putting other elements into another crystal's structure, and relaxing or resizing it with learned potentials"}, "values": {"host_band_gap_eV": 2.49, "stable_charges": [0], "transition_levels": []}, "ground_state": {"method": "r²SCAN+rVV10", "program": "our DFT code", "energy_above_hull_meV_per_atom": 0, "magnetic_order": "none"}, "notes_on_the_results": {"notes": ["VASP then ran HSE06 on one of the defect's structures and on the perfect cell, with the atoms held. Those are the states that were stable in r²SCAN or might become so, and the hybrid hasn't tested any other charge. The valence-band top is the perfect cell's highest level, moved by r²SCAN's step from its k-point to the true top, and the gap of 2.5 eV is HSE06's by our DFT code. These values leave out spin–orbit coupling, which narrows the ground state's gap by 0.29 eV.", "The defect is neutral at every Fermi level, with no level found in the gap. No positive state was found to be stable in the gap. No negative state was found to be stable in the gap.", "Counting from the valence-band top, the study from r²SCAN+rVV10's energies, in the same gap, has no level in the gap.", "At a charge of 0, it has 3 Re at 2.64 Å, where I had 3 Re at 2.78 Å.", "HSE06 often makes so wide a gap too narrow, by a few tenths of an eV or, in the widest, by over 2 eV, so levels may lie further from one edge or both than is given, and one just inside the true gap may be missed.", "The remaining notes are on the crystal's structure and ground state.", "The ground state's band edges weren't searched for again with spin–orbit coupling, so its gap with that may be too wide."], "on_the_method": {"known_error": "This sort of defect wasn't checked systematically, but donors' levels deeper than 0.1 eV were 0.3 eV from measured ones on average, and anion vacancies' 0.5 eV."}}, "run_times": {"this_property": ["Our DFT code, r²SCAN single point (34 atoms, 16 k-points): 32 s on 4 vCPUs (Intel Xeon).", "Our DFT code, r²SCAN single point (34 atoms, 50 k-points): 42 s on 16 vCPUs (Intel Xeon).", "Our DFT code, r²SCAN single point with band energies, 3 runs (34 atoms): from 26 s (16 k-points, bands at 19 k-points) to 31 s (16 k-points, bands at 14 k-points) on 16 vCPUs, summing to 84 s.", "Our DFT code, HSE06 single point with band energies (34 atoms, 2×2×2 k-mesh, bands at 1 k-point): 7.7 min on 32 vCPUs (Intel Xeon).", "Our DFT code, r²SCAN DFPT Γ-point phonons, permittivity and Born charges with their ground state (34 atoms, 16 k-points, further k-points of its own for the field's response): 8.0 min on 16 vCPUs (Intel Xeon).", "pydefect, finite-size charge corrections, 12 runs: 2 to 5 s each on 4 vCPUs, summing to 46 s.", "Its runs, timed or not, include those on the perfect crystal, and the semilocal search for the defect's structures."]}}